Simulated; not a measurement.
{"formula": "Ti6O", "space_group": "P-31c", "property": "surface energy and work function", "of": {"face": "(1 0 -1 0)", "termination": "Ti4O, with 4 Ti at 1.48 Å beneath it as cut"}, "method": {"name": "r²SCAN on a slab", "program": "dft", "known_error": "In our r²SCAN tests, work functions were 0.2 eV too low on average and up to 0.7 (37 faces of 16 crystals), and five elements' mean surface energies within 21% of measurement; compounds' are untested."}, "notes": ["The surface stress is rough: in our test on one face of a metal, it went from 0.8 to 1.9 N/m with the mesh and the thickness.", "The cut breaks 49.8 Ti–Ti (2.81 to 3.00 Å) and 8.3 Ti–O (2.09 Å) bonds per nm², for the two new faces together.", "The slab is bare and stoichiometric. A learned potential (PET-OMat) chose its cut and starting positions, from which r²SCAN relaxed it. A reconstruction may have been missed, and no other thickness was tried."], "structure": {"cell": {"a": 5.103, "c": 9.444}, "sites": [["Ti", "12i", -0.005, 0.3317, 0.619], ["O", "2c", "1/3", "2/3", 0.25]], "relaxed_in": "r²SCAN", "starting_structure": "a measured one from the Crystallography Open Database", "slab": {"atoms": 42, "thickness_A": 13.3, "surface_cell": {"a": 5.1, "b": 9.44, "gamma": 90.0}}}, "values": {"surface_energy_J_per_m2": 2.28, "work_function_eV": 3.19, "tensile_surface_stress_averaged_over_directions_N_per_m": 2.9, "outer_atoms_move_out_from_slab_middle_A": {"Ti": {"least": -0.13, "greatest": -0.02}, "O": 0.02}}, "ground_state": {"method": "r²SCAN", "program": "dft", "energy_above_hull_meV_per_atom": 0, "magnetic_order": "none"}, "run_times": {"this_property": ["The learned potential PET-OMat, first guess at the structure, which DFT may not use (14 atoms): 9 s on 4 vCPUs (AMD EPYC).", "The learned potential PET-OMat, screening and relaxations of candidate slabs, 3 runs (at most 112 atoms): from 38 s (1 face) to 2.8 min (14 faces) on 16 vCPUs, summing to 4.2 min.", "r²SCAN relaxation in a fixed cell, 4 runs (cell with vacuum): from 90 s (28 atoms, 64 k-points, 5 steps) to 13 min (56 atoms, 40 k-points, 6 steps) on 16 vCPUs (AMD EPYC), summing to 28 min.", "r²SCAN single point, 8 runs: from 12 s (14 atoms, 847 k-points) to 4.0 min (70 atoms, 42 k-points, cell with vacuum) on 16 vCPUs, summing to 13 min.", "Together these used 12 vCPU-hours.", "These runs were for 4 cuts of its faces together."]}}